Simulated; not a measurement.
{"formula": "ScTaRu2", "space_group": "Fm-3m", "property": "plasma frequency and Fermi velocity", "method": {"name": "r²SCAN", "program": "Our DFT code and BoltzTraP2 26.3.1", "known_error": "In our tests on 28 metals, its plasma frequencies missed the measured ones by 13% in the median and were mostly too high, most of all in the magnets Fe and FeSn, at 1.7 and 2.6 times the measured."}, "notes": ["BoltzTraP2 interpolated the bands from 1771 irreducible k-points. The sums over the Fermi surface are at 300 K, without spin–orbit coupling. The plasma frequency is Drude's, unscreened. All electrons are taken to have one mean free path λ, which isn't calculated. Correlations that make electrons heavier are left out."], "structure": {"cell": {"a": 6.329}, "sites": [["Sc", "4a", 0, 0, 0], ["Ta", "4b", 0.5, 0.5, 0.5], ["Ru", "8c", 0.25, 0.25, 0.25]], "relaxed_in": "r²SCAN", "starting_structure": "a calculated one from the Materials Project"}, "values": {"plasma_frequency_eV": 2.63, "rms_fermi_velocity_1e5_m_per_s": 6.6, "resistivity_times_mean_free_path_1e-16_ohm_m2": 48.8}, "ground_state": {"method": "r²SCAN", "program": "our DFT code", "energy_above_hull_meV_per_atom": 0, "magnetic_order": "none"}, "notes_on_the_results": {"notes": ["On their own k-mesh, these sums have 0.096 states per eV and atom at the Fermi level.", "The remaining notes are on the crystal's structure and ground state.", "An estimate puts this formula's other structure higher. It rests on a stored DFT result in ABINIT's r²SCAN, shifted by a fit to the scale of our DFT code's r²SCAN. Only the shift depends on a structure that a learned potential relaxed."]}, "run_times": {"this_property": ["Our DFT code, r²SCAN single point with band energies, 8 runs (4 atoms, 9×9×9 k-mesh): from 7 s (bands at 56 k-points) to 11 s (bands at 680 k-points) on 4 vCPUs (AMD EPYC), summing to 70 s.", "Our DFT code, r²SCAN single point with band energies (4 atoms, 9×9×9 k-mesh, bands at 1,771 k-points): 12 s on 16 vCPUs (AMD EPYC).", "BoltzTraP2, band interpolation and Boltzmann transport, 5 runs (4 atoms, 4 bands): from 9 s (120 irreducible k-points) to 40 s (1,771 irreducible k-points) on 4 vCPUs (AMD EPYC), summing to 84 s.", "Together these used 13 vCPU-minutes."]}}